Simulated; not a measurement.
{"formula": "RbClO3", "space_group": "R3m", "property": "the electronic and static permittivities, Born charges and optical vibrations at Γ", "method": {"name": "the dielectric response, starting from the crystal as relaxed in r²SCAN", "program": "our DFT code", "run_in": "r²SCAN", "as_run": ["Our DFT code calculated the response to a field and the vibrations at Γ by perturbation theory in r²SCAN, for the relaxed crystal."], "by_quantity": ["birefringence: r²SCAN, of the electrons alone, at long wavelengths; in size", "refractive index: r²SCAN, of the electrons alone, at long wavelengths"], "in_general": "Perturbation theory gives the electronic permittivity and, except in most magnets, the Born charges. Where it can't take the ground state's functional, another stands in. Harmonic vibrations give the ions' part. Against measurements, r²SCAN's electronic permittivity was typically 5% off (HSE06's 2%), at worst 31% high or 66% low, and the top frequency 3%. Across 120 crystals, r²SCAN's static permittivity was typically 4% off below 20, and 21% above. Our DFT code gives the electrons' response and force constants. A repeat uses VASP. Our own scripts take slopes where runs give only forces or Berry phases, impose symmetry and sum rules, find the modes, and apply Gonze and Lee's formulas."}, "notes": ["Our DFT code calculated the response to a field and the vibrations at Γ by perturbation theory in r²SCAN, for the relaxed crystal."], "values": {"electronic_permittivity": 2.39, "static_permittivity": 5.4, "refractive_index": 1.547, "birefringence": 0.114, "lowest_optical_vibration_at_Γ_in_cm⁻¹": 79, "highest_vibration_at_Γ_without_the_longitudinal_shift_in_cm⁻¹": 945, "highest_vibration_at_Γ_with_the_longitudinal_shift_in_cm⁻¹": 1021}, "structure": {"cell": {"a": 6.077, "c": 8.113}, "sites": [["Rb", "3a", 0, 0, 0], ["Cl", "3a", 0, 0, 0.4665], ["O", "9b", 0.1314, 0.8686, 0.3961]], "relaxed_in": "r²SCAN", "starting_structure": "a measured one from the Crystallography Open Database"}, "notes_on_the_results": {"notes": ["Electronic permittivity ε∞, with the ions held: 2.51 in the plane of a and b and 2.16 along c, with a mean of 2.39. Well below the gap and above the vibrations, the mean gives a refractive index of 1.547, and the birefringence is 0.114, with the lower index for a field along c.", "Born charges in e, as means over directions: Rb +1.25, Cl +2.28 (principal values +1.03, +2.90 and +2.90), O −1.18 (principal values −2.09, −0.81 and −0.63). For a shift and a field along c they are +1.16, +1.03 and −0.73.", "Static permittivity, with the ions free and the cell held: 5.46 in the plane of a and b and 5.27 along c, with a mean of 5.39. Of the 3.00 that the ions add to the mean, 1.53 comes from the vibration at 102 cm⁻¹ (kinetic energy 49% Rb, 29% O and 21% Cl), 1.00 from that at 79 cm⁻¹ (49% Rb, 29% O and 21% Cl) and 0.28 from that at 945 cm⁻¹ (61% O and 39% Cl). The polar vibrations' mean frequency, weighted by what each adds and taken over inverse squares, is 98 cm⁻¹.", "Optical vibrations at Γ, without the longitudinal shift, in cm⁻¹: 79*, 102* (×2), 130, 147* (×2), 480* (×2), 609*, 938*, 945* (×2). Those marked * are infrared-active. The lowest one's kinetic energy is 49% Rb, 29% O and 21% Cl, and the highest one's 61% O and 39% Cl. With the field that a long polar wave brings, the highest frequency in any direction is 1021 cm⁻¹."]}, "run_times": {"this_calculation": ["Our DFT code, r²SCAN DFPT Γ-point phonons, permittivity and Born charges with their ground state (5 atoms, 108 k-points, further k-points of its own for the field's response): 20 s on 4 vCPUs (Intel Xeon)."]}}